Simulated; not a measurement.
{"formula": "Fe6AlSi", "space_group": "P4/mmm", "property": "surface energy and work function", "of": {"face": "(1 0 0)", "terminations": ["4 Fe, with Fe2AlSi at 1.80 Å beneath it as cut", "Fe2AlSi, with 4 Fe at 1.80 Å beneath it as cut"]}, "method": {"name": "r²SCAN on a slab", "program": "dft", "known_error": "In our r²SCAN tests on four faces of Fe and Ni, work functions were 0.25 to 1.0 eV too low, and Fe's mean surface energy matched measurement; other magnets' are untested."}, "notes": ["The slab was started in the crystal's magnetic order, and no other was tried at the face.", "The surface stress is rough: in our test on one face of a metal, it went from 0.8 to 1.9 N/m with the mesh and the thickness.", "The moments are sizes, for each element's outermost atoms, however deep those lie. Each is within a sphere whose radius is about 0.4 of its atom's shortest bond, so a change in that bond at the face changes the value by that alone.", "The slab's two sides differ, so its energy and stress are their means, and any pair of numbers is in the order of the terminations.", "The slab is bare and stoichiometric. A learned potential (PET-OMat) chose its cut and starting positions, from which r²SCAN relaxed it, with its middle held. A reconstruction may have been missed, and no other thickness was tried.", "The remaining notes are on the crystal's structure and ground state.", "r²SCAN puts the magnetic metals Cr, Fe and Co too low in energy beside many of their compounds, so one that has been made can seem unstable, most of all where that element is among its competing phases.", "r²SCAN can give a metal moments that are too large, or that the real one lacks, and can choose the wrong order."], "structure": {"cell": {"a": 3.609, "c": 7.251}, "sites": [["Fe", "1a", 0, 0, 0], ["Fe", "1b", 0, 0, 0.5], ["Fe", "4i", 0, 0.5, 0.2554], ["Al", "1c", 0.5, 0.5, 0], ["Si", "1d", 0.5, 0.5, 0.5]], "relaxed_in": "r²SCAN", "starting_structure": "a guess, made by putting other elements into another crystal's structure, and relaxing or resizing it with learned potentials", "slab": {"atoms": 24, "thickness_A": 10.8, "surface_cell": {"a": 3.61, "b": 7.25, "gamma": 90.0}}}, "values": {"mean_surface_energy_J_per_m2": 2.36, "work_function_eV": [4.65, 4.6], "mean_tensile_surface_stress_averaged_over_directions_N_per_m": 2.7, "outer_atoms_move_out_from_slab_middle_A": [{"Fe": {"least": -0.07, "greatest": 0.03}}, {"Fe": 0.01, "Al": 0.13, "Si": -0.01}], "moment_within_spheres_of_topmost_atoms_μB": [{"Fe": 2.98}, {"Fe": 2.75}], "their_moment_within_spheres_in_the_crystal_μB": [{"Fe": 2.57}, {"Fe": 2.57}]}, "ground_state": {"method": "r²SCAN", "program": "dft", "energy_above_hull_meV_per_atom": 9, "magnetic_order": "ferromagnetic"}, "notes_on_the_results": {"notes": ["The cut breaks 30.6 Fe–Fe (2.53 to 2.59 Å), 15.3 Fe–Al (2.55 to 2.59 Å) and 15.3 Fe–Si (2.53 to 2.55 Å) bonds per nm², for the two new faces together."]}, "run_times": {"this_property": ["The learned potential PET-OMat, first guess at the structure, which DFT may not use (8 atoms): 9 s on 4 vCPUs (Intel Xeon).", "The learned potential PET-OMat, screening and relaxations of candidate slabs, 3 runs (at most 96 atoms): from 24 s (1 face) to 2.3 min (13 faces) on 16 vCPUs (AMD EPYC), summing to 3.2 min.", "r²SCAN relaxation in a fixed cell, 4 runs (spin-polarised, cell with vacuum): from 27 s (16 atoms, 100 k-points, 5 steps) to 1.7 min (40 atoms, 40 k-points, 5 steps) on 16 vCPUs (AMD EPYC), summing to 3.7 min.", "r²SCAN single point, 7 runs (spin-polarised): from 12 s (8 atoms, 2,025 k-points) to 86 s (40 atoms, 77 k-points, cell with vacuum) on 16 vCPUs (AMD EPYC), summing to 5.7 min.", "Together these used 3.4 vCPU-hours.", "These runs were for 4 cuts of its faces together."]}}